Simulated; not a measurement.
{"formula": "Li2AgRhBr6", "space_group": "R3", "property": "spin–orbit splittings at the band edges", "method": {"name": "r²SCAN with spin–orbit coupling", "program": "dft", "known_error": "In our tests on 11 semiconductors with no atom heavier than tellurium, r²SCAN's split-off energies were typically 5% under the measured ones (in Carrier and Wei, arXiv:cond-mat/0403409), while its gaps are usually too narrow, and its spin splittings have had only one test against measurement (Sakano et al., arXiv:1205.3005)."}, "notes": ["The bands, and so the gap, were made self-consistent with spin–orbit coupling, with no atom moved.", "Coordinates of k are in the reciprocal axes of the conventional cell.", "The remaining notes are on the crystal's structure and ground state.", "r²SCAN puts Cu's and Ag's filled d levels too high, so such a compound's gap is typically 1 to 2 eV too narrow, and can close."], "structure": {"cell": {"a": 6.709, "c": 18.409}, "sites": [["Li", "3a", 0, 0, 0], ["Li", "3a", 0, 0, 0.4853], ["Ag", "3a", 0, 0, 0.185], ["Rh", "3a", 0, 0, 0.6732], ["Br", "9b", 0.0142, 0.363, 0.4168], ["Br", "9b", 0.0117, 0.7074, 0.5918]], "relaxed_in": "r²SCAN", "starting_structure": "a calculated one from the Alexandria database"}, "values": {"r²SCAN_gap_without_the_coupling_eV": 1.5, "r²SCAN_gap_with_the_coupling_eV": 1.43, "valence_top_at": "near k = (0.5, −0.19, 0.9)", "conduction_bottom_at": "near k = (0.39, −0.28, 1)", "valence_spin_splitting_meV": 110, "conduction_spin_splitting_meV": 5}, "ground_state": {"method": "r²SCAN", "program": "dft", "energy_above_hull_meV_per_atom": 40, "magnetic_order": "none"}, "notes_on_the_results": {"notes": ["Without the coupling, neither edge is a threefold level that lies clear of the other bands, so no split-off energy is given.", "Spins at the valence edge: the band's two branches lie 111 meV apart. The edge is a valley away from the k-points at which time reversal makes them meet, so it has no linear coefficient. Of such points the band comes nearest to the edge at the zone-boundary point k = (0, 0.5, 1), 62 meV lower, near which its branches part by 2αk, with α of 0.26 eV Å roughly along [3 2 2], 0.10 roughly along [3 2 −1], and next to nothing at right angles to both.", "Spins at the conduction edge: the band's two branches lie 4.6 meV apart. The edge is a valley away from the k-points at which time reversal makes them meet, so it has no linear coefficient."]}, "run_times": {"this_property": ["r²SCAN+SOC single point with band energies (10 atoms, 50 k-points, with a search for the band edges over many further k-points): 28 s on 16 vCPUs (Intel Xeon)."]}}